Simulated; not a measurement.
{"formula": "YZrW4", "space_group": "F-43m", "property": "Bader charges", "method": {"name": "r²SCAN, with Bader's analysis of the density", "program": "our DFT code", "known_error": "In our tests on over 100 crystals, our DFT code's and VASP's mean charges of an element differed by 0.01 e in the median, and by about 0.3 e at most, in perchlorates, where our DFT code's match a calculation with all the electrons."}, "notes": ["A Bader charge is not an oxidation state: in a salt it's usually smaller, and in an alloy it also counts how the atoms share the space.", "Our own script averages the atoms' charges, and gives any maximum of the density on a bond between two like atoms of a non-metal or metalloid to those atoms.", "Electrons between the atoms, as in an electride, count as an atom's unless the density has a maximum there.", "The values leave out spin–orbit coupling."], "values": {"mean_charges_e": {"Y": 1.57, "Zr": 1.46, "W": -0.76}, "mean_basin_volumes_Å3": {"Y": 14.1, "Zr": 15.2, "W": 21.4}}, "structure": {"cell": {"a": 7.72}, "sites": [["Y", "4a", 0, 0, 0], ["Zr", "4c", 0.25, 0.25, 0.25], ["W", "16e", 0.6252, 0.6252, 0.6252]], "relaxed_in": "r²SCAN", "starting_structure": "a calculated one from the Alexandria database"}, "ground_state": {"method": "r²SCAN", "program": "our DFT code", "energy_above_hull_meV_per_atom": 127, "magnetic_order": "none"}, "run_times": {"this_property": ["Our DFT code, r²SCAN single point with Bader charges (6 atoms, 9×9×9 k-mesh): 21 s on 4 vCPUs (Intel Xeon)."]}}